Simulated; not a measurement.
{"formula": "V6MnRu", "space_group": "Amm2", "property": "magnetic ground state among collinear orders", "method": {"name": "r²SCAN", "program": "dft", "known_error": "On metals of V to Ni other than oxides and halides in our tests, it told rightly whether a magnet has a net moment or is an antiferromagnet in 82 of 96, made strong magnets' net moments 14% too large on average, and gave moments to 13 of 22 that have no magnetic order. Its competing phases and elements may have used any of our builds. Put on one zero, their energies agreed within 0.13 meV per atom in nine of ten, but about one magnetic run in fifty ended in another state."}, "notes": ["The moments are spins alone, and a site's is that within a sphere whose radius is about 0.4 of its atom's shortest bond.", "A label such as V1 counts that element's sites, in the structure's order.", "Moments that are too large can reverse the polarisation's sign, as they do in iron.", "In our tests r²SCAN made most magnetic metals' net moments too large, a few by over half. A weak moment can be several times too large, and even a large one may not be real."], "caution": "Some of these results are doubtful; see the notes after them.", "values": {"magnetic_order": "ferrimagnetic", "kind_of_order_is_decided_in_this_method": true, "net_moment_μB_per_formula_unit": 0.09, "magnetisation_T": 0.01, "site_moments_μB": {"V1": 0.31, "V2": 0.29, "V3": -0.47, "V4": -0.46, "Mn": 1.41, "Ru": 0.18}, "spin_polarisation_at_fermi_level_percent": -2, "list_of_orders": [{"order": "parallel spins on Mn with V3 and V4 opposed", "energy_meV_per_magnetic_atom": 0}, {"order": "no moments", "energy_meV_per_magnetic_atom": 18.7}]}, "structure": {"cell": {"a": 4.175, "b": 5.937, "c": 8.308}, "sites": [["V", "2a", 0, 0, 0], ["V", "2b", 0.5, 0, 0.244], ["V", "4d", 0, 0.2474, 0.2461], ["V", "4e", 0.5, 0.2476, 0.4959], ["Mn", "2a", 0, 0, 0.4933], ["Ru", "2b", 0.5, 0, 0.7456]], "relaxed_in": "r²SCAN", "starting_structure": "a calculated one from the Alexandria database"}, "ground_state": {"method": "r²SCAN", "program": "dft", "energy_above_hull_meV_per_atom": 41}, "notes_on_the_results": {"notes": ["By their coarse meshes of k-points, the list's energies can be several meV off.", "The polarisation is averaged over about 0.1 eV, and is negative since it favours the minority spin.", "This is the lowest state found from 58 collinear starts. The list's distances and energies, per Mn, are from rougher runs with fewer k-points, on the structure relaxed from parallel spins. With the two compared states relaxed and with the full k-points, the best other state whose large spins aren't parallel lies 12.8 meV per Mn higher."]}}